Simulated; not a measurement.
{"film": "amorphous Ga–Zn oxide (Ga:Zn = 1:2)", "defect": "one added H", "method": "Plane-wave PAW DFT in VASP 6.6.1, with the potentials In_d, Ga_d_GW, Zn, O and H, at 450 eV, in a periodic amorphous cell of about 72 metal atoms, made self-consistent at the one k-point (¼, ¼, ¼). Each run begins with a rough one in PBEsol, which in a charged cell gives a BRMIX warning, as it starts from neutral atoms. Every run is a single point at a structure that r²SCAN relaxed in our DFT code, in a cell that a learned potential had quenched. A defect's structure is a minimum from a search about one site. It needn't be the lowest there, nor its charge the stable one. The cell has one defect for about 100 O, and a uniform background cancels any charge. Its O are matched to the perfect film's by the least movement, which also names any vacant site, and a distance from the defect is from the nearest of that site and its H. r²SCAN and LAK are meta-GGAs, and HSE06 is a screened hybrid. A quadrupole coupling, as NMR sees it, is C_Q = eQV_zz/h, where V_zz is the largest principal value in size of the electric field gradient at the nucleus, with the atoms at rest and no spin. η is that tensor's asymmetry, from 0 to 1, and near 1 the sign of C_Q means little. Q is 2.85783 for ²H, −25.58 for ¹⁷O, 772 for ¹¹⁵In, 107 for ⁷¹Ga and 122 for ⁶⁷Zn, in mb (Pyykkö, Mol. Phys. 116, 1328, 2018), the last good to 8%. The cores are frozen, so their polarisation is left out. The atoms described are any H, any hydroxyl's O, the nearest metal to any H on metal and, where electrons are trapped, the nearby metal or pair of metals whose spheres gain most s electrons in r²SCAN. Beside an H, those must also match the metals that hold the electrons in our DFT code. If that leaves no O or no metal, the most changed one is added, which is that within 4 Å whose 1s level the defect moves most, up or down. In, Ga and Zn count as bonded to O within 2.65, 2.35 and 2.5 Å, and to H within 2.45, 2.2 and 2.25, and H to O within 1.3.", "film's_making": "The film is modelled by 7 cubic, periodic and stoichiometric cells of 156 atoms, with no surface and no hydrogen of their own. A learned potential cooled each from a melt, at 30 K/ps from 1,900 to 700 K, at no pressure. Most compositions were cooled more slowly, but those like this one then tend to crystallise. 1 more of this film's cells was dropped for beginning to crystallise. r²SCAN relaxed the cells to zero pressure, though a cube keeps a shear stress of about 1 GPa, and aged them: it put a vacancy (neutral, and +2) or a proton at each O, or a hydride beside each metal atom, relaxed, undid that and relaxed again, and kept any form that was over 0.04 eV lower with no O–O or metal–metal bond. A wider search can still find lower ones. A sputtered or ALD film isn't made so, and its structure may differ.", "known_errors": "Against PySCF's r²SCAN with all electrons in 11 small molecules, the gradients at In, Ga and Zn were on average 10 to 12% too small with the usual potentials, and 2 to 4% with semicore ones, which free the next s and p shells. With either they were about 4% too small at O, and 3% too large at H. In four cells of amorphous InGaZnO₄, semicore potentials raised In's by 10%, Ga's by 9% and Zn's by 4%. No value here is corrected for that. In five defects' cells with the usual potentials, a cutoff of 600 eV or four k-points moved an element's in r²SCAN by under 1% on average. No larger cell was tried, and no second code has repeated a film.", "lab_check": "Against seven measured couplings of Zn, Ga and O in crystalline oxides and hydroxides, r²SCAN's median miss was 20%, which misses our bar of 15%, LAK's 20% and HSE06's 18%. r²SCAN's were 20 to 26% too small at three Ga, 43% at the one Zn, and up to 17% too large at three O. With semicore potentials, which we tried afterwards, its median miss was 18%. We found none at In or H, or in a film.", "series": "Quadrupole couplings: added H atoms in amorphous Ga–Zn oxide (Ga:Zn = 1:2)", "cell": {"name": "cell 5, site 113", "atoms_with_no_defect": "Ga24 Zn48 O84", "side_Å": 12.67, "film's_density_g/cm³": 5.14}, "charge": "−1", "hydrogen_is": "a hydroxyl", "atoms_within_4_Å_of_the_defect_or_described_below,_by_their_numbers_in_this_cell,_xyz_in_Å": "H 156: 0.00 0.00 0.00; O 134: 0.28 -0.34 0.88; O 113: 0.25 0.17 -2.07; Ga 14: 1.70 -1.51 0.26; Zn 28: -1.41 -1.31 1.49; Zn 71: 0.64 1.27 2.18; Zn 32: -0.68 1.88 -1.80; O 132: -1.85 2.17 -0.22; O 129: 2.81 -0.27 -0.52; O 108: -2.80 -0.56 0.41; O 105: 1.03 -2.52 -1.08; Zn 44: 2.06 0.93 -2.02; O 153: 0.41 2.98 1.31; O 80: 1.14 2.68 -1.60; O 142: -1.48 -3.01 0.34; O 136: -1.29 1.47 2.78; Ga 7: -1.43 2.80 1.46; Ga 8: -3.34 1.11 -0.52; Ga 22: 0.03 -0.99 -3.44; O 107: -2.72 0.57 -2.29; Zn 56: -0.72 -3.39 -1.43; O 75: 2.34 -2.57 1.64; O 114: -1.39 -2.16 -3.01; Ga 9: 1.14 3.94 -0.14; Zn 36: 0.29 6.18 -0.56", "about_this_form": ["A wider search in r²SCAN has since found a lower form at this site and charge.", "Its H is bonded as at charge +1, and metals nearby trap the two further electrons. Except in Ga-rich films with no In, such forms nearly always lie over their site's form at +1 in HSE06, even with the Fermi level at the conduction edge.", "The film doesn't go back once this defect is undone, so its changes include a lasting rearrangement."], "nuclei": [{"nucleus": "²H of atom 156", "is": "a hydroxyl's H", "neighbours_(and_how_many_O_each_metal_has)": "nearest O at 0.983 and 2.09 Å; its O has Ga at 1.94 Å (4 O), Zn at 2.04 Å (4 O), Zn at 2.10 Å (4 O)", "C_Q_MHz": {"r²SCAN": 0.248, "LAK": 0.248, "HSE06": 0.249}, "η": {"r²SCAN": 0.02, "LAK": 0.02, "HSE06": 0.02}}, {"nucleus": "¹⁷O of atom 134", "is": "a hydroxyl's O", "neighbours_(and_how_many_O_each_metal_has)": "Ga at 1.94 Å (4 O), Zn at 2.04 Å (4 O), Zn at 2.10 Å (4 O); H at 0.983 Å", "from_the_defect_Å": 0.98, "in_the_perfect_film": "Ga at 1.88 Å (4 O), Zn at 1.96 Å (4 O), Zn at 1.97 Å (4 O), Zn at 2.17 Å (4 O)", "moved_from_there_Å": 0.12, "in_the_perfect_film_in_r²SCAN": {"C_Q_MHz": 1.88, "η": 0.85}, "C_Q_MHz": {"r²SCAN": -5.26, "LAK": -5.59, "HSE06": -5.24}, "η": {"r²SCAN": 0.41, "LAK": 0.35, "HSE06": 0.44}}, {"nucleus": "⁷¹Ga of atom 9", "is": "a metal with a share of the trapped electrons", "neighbours": "O at 1.87, 1.89 and 1.93 Å; nearest metal Zn at 2.43 Å", "from_the_defect_Å": 4.1, "in_the_perfect_film": "O at 1.83, 1.84, 1.84 and 1.87 Å; nearest metal Zn at 2.86 Å", "moved_from_there_Å": 0.52, "s_electrons_gained_in_r²SCAN": 0.1, "in_the_perfect_film_in_r²SCAN": {"C_Q_MHz": 16.1, "η": 0.37}, "C_Q_MHz": {"r²SCAN": -14.9, "LAK": -15.9, "HSE06": -16.5}, "η": {"r²SCAN": 0.86, "LAK": 0.8, "HSE06": 0.79}}, {"nucleus": "⁶⁷Zn of atom 36", "is": "a metal with a share of the trapped electrons", "neighbours": "O at 1.96, 2.06 and 2.15 Å; nearest metal Ga at 2.43 Å", "from_the_defect_Å": 6.21, "in_the_perfect_film": "O at 1.89, 1.90, 2.01 and 2.05 Å; nearest metal Zn at 2.84 Å", "moved_from_there_Å": 0.32, "s_electrons_gained_in_r²SCAN": 0.07, "in_the_perfect_film_in_r²SCAN": {"C_Q_MHz": -22.0, "η": 0.81}, "C_Q_MHz": {"r²SCAN": 25.9, "LAK": 26.5, "HSE06": 26.9}, "η": {"r²SCAN": 0.49, "LAK": 0.51, "HSE06": 0.55}}], "other_atoms_within_4_Å": {"columns": "the atom (and its neighbours), its distance from the defect in Å, C_Q in MHz in the perfect film in r²SCAN, the same here in r²SCAN, LAK and HSE06, and η here in r²SCAN", "rows": ["O 113 (GaZn2) 2.09 -4.89 -4.41 -4.25 -4.53 0.53", "Ga 14 (4 O) 2.29 -10.6 18.3 18.6 19.3 0.19", "Zn 28 (4 O) 2.44 25.5 -23.6 -23.8 -24.9 0.53", "Zn 71 (4 O) 2.60 21.0 -26.8 -27.0 -28.2 0.38", "Zn 32 (5 O, was 4 O) 2.69 -28.2 -13.6 -13.8 -14.0 0.85", "O 132 (Ga2Zn) 2.86 4.99 5.42 5.01 5.64 0.39", "O 129 (GaZn3) 2.87 -2.69 -3.13 -3.03 -3.23 0.10", "O 108 (GaZn3) 2.88 -2.09 -2.95 -2.81 -3.04 0.04", "O 105 (GaZn2) 2.93 4.44 -4.16 -3.95 -4.34 0.69", "Zn 44 (4 O) 3.03 -23.3 -15.7 -16.1 -16.7 0.52", "O 153 (Ga2Zn) 3.28 4.55 4.68 4.32 4.82 0.21", "O 80 (GaZn3) 3.32 -2.06 -1.88 -1.84 -1.83 0.22", "O 142 (GaZn3) 3.37 -3.63 -3.26 -3.15 -3.38 0.61", "O 136 (Ga2Zn) 3.40 -4.13 -4.16 -3.88 -4.39 0.74", "Ga 7 (4 O) 3.47 11.7 14.7 14.7 15.1 0.30", "Ga 8 (5 O) 3.56 -23.6 -24.8 -24.9 -26.0 0.03", "Ga 22 (4 O) 3.58 -21.1 -23.6 -23.7 -24.8 0.19", "O 107 (Ga3Zn, was Ga3) 3.60 4.24 3.84 3.63 3.99 0.55", "Zn 56 (5 O, was 4 O) 3.74 18.6 13.8 14.0 14.0 0.73", "O 75 (Ga2Zn) 3.84 4.19 4.73 4.37 4.95 0.69", "O 114 (Ga2Zn2) 3.96 2.46 3.08 2.89 3.22 0.57"]}, "run_times": ["r²SCAN ground state, with core levels and field gradients, in VASP, 2 runs (156 to 157 atoms): 519 to 606 s each on 16 vCPUs (AMD EPYC).", "LAK ground state, with core levels and field gradients, in VASP (157 atoms): 541 s on 16 vCPUs (Intel Xeon).", "HSE06 ground state, with core levels and field gradients, in VASP (157 atoms): 2,761 s on 16 vCPUs (AMD EPYC)."]}